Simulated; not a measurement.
{"formula": "Hf4AuZn", "space_group": "P4/mmm", "property": "relaxed structure and formation energy", "method": {"name": "r²SCAN", "program": "dft", "known_error": "On alloys and other crystals with few anions or none in our tests, it missed measured formation enthalpies by 0.05 eV per atom and volumes by 1.5% on average. Its competing phases and elements may have used any of our builds. Put on one zero, their energies agreed within 0.13 meV per atom in nine of ten, but about one magnetic run in fifty ended in another state."}, "notes": ["A learned potential took the relaxation's first steps, and DFT finished it. No distortion of lower symmetry was looked for, except any that an order of spins or orbitals brings, so the crystal may be unstable against one.", "The values with spin–orbit coupling rest on a further run, with no atom moved. All the others leave it out.", "The hull is built from a list of measured and predicted phases of these elements, in the same method. Most of those were relaxed by a learned potential and then loosely by DFT, which in a few left the potential's cell as it was.", "In our tests the cohesive energies of 22 transition metals missed by 0.4 eV per atom on average, and a compound carries its elements' errors in proportion.", "The states at the Fermi level are averaged over about 0.1 eV.", "A label such as Hf1 counts that element's sites, in the structure's order.", "The formation energy is relative to hcp Hf, fcc Au and hcp Zn.", "Our list of phases has no other structure of this formula, so none was compared."], "structure": {"cell": {"a": 3.235, "c": 11.401}, "sites": [["Hf", "2g", 0, 0, 0.3453], ["Hf", "2h", 0.5, 0.5, 0.1655], ["Au", "1a", 0, 0, 0], ["Zn", "1d", 0.5, 0.5, 0.5]], "relaxed_in": "r²SCAN", "before_relaxation": {"source": "a guess, made by putting other elements into a structure that a learned potential had relaxed, and scaling its cell", "space_group": "P4/mmm", "cell": {"a": 3.218, "c": 11.671}, "sites": [["Hf", "2g", 0, 0, 0.3455], ["Hf", "2h", 0.5, 0.5, 0.1696], ["Au", "1a", 0, 0, 0], ["Zn", "1d", 0.5, 0.5, 0.5]]}}, "values": {"formation_energy_eV_per_atom": -0.336, "energy_above_hull_meV_per_atom": 0, "cohesive_energy_eV_per_atom": 5.39, "band_gap_eV": 0.0, "states_at_fermi_level_per_eV_per_atom": 0.55, "unenhanced_sommerfeld_coefficient_mJ_per_K2_per_mol_of_atoms": 1.28, "density_g_per_cm3": 13.59, "volume_Å3_per_atom": 19.89, "magnetic_order": "none", "formation_energy_with_spin_orbit_eV_per_atom": -0.345, "band_gap_with_spin_orbit_eV": 0.0, "states_at_fermi_level_with_spin_orbit_per_eV_per_atom": 0.55, "dimensions_of_bonding": 3, "is_polar": false, "nearest_neighbours_Å": {"Hf–Zn": 2.89, "Hf–Au": 2.97}, "neighbours": {"Hf1": "4 Zn at 2.89 Å and 9 Hf (4 at 3.07, 4 at 3.24 and 1 at 3.53 Å)", "Hf2": "4 Au at 2.97 Å and 9 Hf (4 at 3.07, 4 at 3.24 and 1 at 3.77 Å)", "Au": "8 Hf at 2.97 Å and 4 Au at 3.24 Å [cuboctahedron]", "Zn": "8 Hf at 2.89 Å and 4 Zn at 3.24 Å"}, "lowest_mixture_of_other_formulas": [{"formula": "Hf2Au", "space_group": "I4/mmm", "share_of_atoms": 0.5, "formation_energy_eV_per_atom": -0.461, "structure_is_from": "the Materials Project"}, {"formula": "Hf2Zn", "space_group": "I4/mmm", "share_of_atoms": 0.5, "formation_energy_eV_per_atom": -0.202, "structure_is_from": "the Materials Project"}], "energy_above_that_mixture_meV_per_atom": -4}, "notes_on_the_results": {"notes": ["No lower state came from starting with parallel spins."]}, "run_times": {"relaxation_and_ground_state": ["The learned potential PET-MAD, first guess at the structure, which DFT may not use (6 atoms): 9 s on 4 vCPUs (AMD EPYC).", "r²SCAN single point, 5 runs (6 atoms): from 8 s (256 k-points, light settings) to 16 s (726 k-points) on 4 vCPUs (AMD EPYC), summing to 60 s.", "r²SCAN relaxation (6 atoms, 324 k-points, 5 steps): 19 s on 4 vCPUs (AMD EPYC).", "r²SCAN single point with band energies (6 atoms, 392 k-points, bands at 164 k-points): 20 s on 4 vCPUs (AMD EPYC).", "r²SCAN single point with density of states (6 atoms, 243 k-points, 1,944-point k-mesh for the density of states): 15 s on 4 vCPUs (AMD EPYC).", "r²SCAN+SOC single point with density of states (6 atoms, 243 k-points, 1,944-point k-mesh for the density of states): 31 s on 16 vCPUs (AMD EPYC).", "Together these used 16 vCPU-minutes."]}}